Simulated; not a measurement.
{"material": "amorphous Ge₀.₉Al₀.₁O₁.₉₅ on InAs", "family": "amorphous insulators on silicon, germanium and other cubic channels", "design": {"channel": "InAs", "host": "Ge", "guest": "Al", "share": 0.1, "nitrogen": 0}, "what": "one periodic stack of amorphous Ge₀.₉Al₀.₁O₁.₉₅ and InAs(001), with two interfaces", "formula": "Al6In48As40Ge52O125", "method": "A stack is periodic, with two abrupt interfaces on InAs(001), and has no native oxide, interlayer, hydrogen or fixed charge. Both of the channel's faces end in In. The insulator has just enough extra anions to take the electrons of the faces' cut bonds. The insulator was melted and quenched between the faces by the learned potential PET-MAD, with every mass set to 25 u, under restraints that keep the channel whole, its back bonds free of anions, the anions apart and the film unpolarised. Then r²SCAN relaxed it for up to about eight steps at one k-point, with the channel's inner planes held, and lined up the two sides by the potentials at their atoms. The insulator's edges are medians over 6 cells of the glass alone, which PET-MAD quenched and r²SCAN relaxed. They are from PBE0 with 1/ε∞ of exact exchange, in one snapshot of PET-MAD's zero-point and 300 K vibrations. The channel's edges are HSE06's at r²SCAN's lattice, with the valence edge raised as spin–orbit coupling raises r²SCAN's. The code is our DFT code, but for the channel's lattice and spin–orbit shift and the glass's ε∞, which are VASP's.", "check_against_measurements": {"summary": "This method failed its check, against internal photoemission from one group on 12 channels and photoemission from seven groups on silicon. Between channels, a change in the insulator's conduction edge over the channel's valence edge was 0.68 eV off (root mean square), where 0.5 was allowed and predicting no change gives 0.70. A change of insulator was 0.69 eV off for electrons, against 0.64, and 0.87 for holes, against 0.92. Without silica, both were about twice as far off as predicting no change. Against internal photoemission, the conduction edges of insulators other than silica lay 0.5 eV too low on silicon, on average, and 0.5 eV too high on germanium. Barriers for holes were 0.7 eV too high on average, and Al₂O₃'s and HfO₂'s on silicon 0.9 to 2.3 eV too high. Nine of the alloy channels weren't compared, SiGe among them. The channel's gap, which the barrier for electrons subtracts, is unchecked, as are the density, the permittivity and the bonds.", "properties": {}}, "caveats": ["The potential feels no long-range field, and it sets where the ions near the interface end up, and so the interface's dipole. Melting eight pairs again in r²SCAN moved their mean barriers by up to 0.7 eV, and the standard errors leave that out.", "A stack has a gap if r²SCAN gives it over 0.3 eV at its one k-point. The others are averaged in, and the mean is unsound if they are the majority.", "By our own rule, a cell is partly crystallised if its cations' strongest Bragg peak is over half a perfect crystal's. Glassy ones have 0.15 to 0.4 of it, and some lie between.", "The hybrid's gaps of these glasses can miss those of real films by about 2 eV either way. Silica's is 9.9 eV against a measured 8.9 (Afanas'ev and Stesmans, 2000)."], "this_stack": {"electron_barrier_ev": 2.767, "hole_barrier_ev": 3.753, "r2scan_gap_at_one_k_point_ev": 0.11}, "mean_of_all_stacks": {"electron_barrier_ev": 2.31, "hole_barrier_ev": 4.208, "percent_with_a_gap": 80.0}, "partly_crystallised": false, "strongest_bragg_peak_of_the_cations": 0.214, "mean_atom_of_the_channel_faces": {"bonds_to_insulator_anions": 3.0, "bonds_to_insulator_cations": 0.562, "bonds_along_the_face": 0.0, "share_with_under_four_bonds": 0.0}, "largest_force_left_ev_angstrom": 0.127, "quench_ps": 14.7, "structure_from_learned_potential": {"lattice_angstrom": [[12.219, 0.0, 0.0], [0.0, 12.219, 0.0], [0.0, 0.0, 34.941]], "sites_fractional": [["In", 0.0089, 0.0016, 0.4289], ["In", 0.2076, 0.2671, 0.4492], ["In", 0.9965, 0.5769, 0.4445], ["In", 0.2503, 0.7469, 0.4461], ["In", 0.54, 0.0052, 0.4343], ["In", 0.753, 0.2313, 0.434], ["In", 0.5451, 0.5347, 0.4354], ["In", 0.7579, 0.7815, 0.4347], ["As", 0.1127, 0.4026, 0.3992], ["As", 0.3777, 0.1452, 0.4031], ["As", 0.1489, 0.8762, 0.3917], ["As", 0.3831, 0.6319, 0.3977], ["As", 0.6373, 0.3771, 0.3941], ["As", 0.8863, 0.1298, 0.3865], ["As", 0.6331, 0.8802, 0.3836], ["As", 0.8728, 0.6439, 0.3888], ["In", 0.0141, 0.2674, 0.3495], ["In", 0.2675, 0.0159, 0.3525], ["In", 0.0125, 0.7607, 0.3488], ["In", 0.2545, 0.5015, 0.3527], ["In", 0.4981, 0.2542, 0.3525], ["In", 0.7593, 0.0075, 0.3452], ["In", 0.4969, 0.7505, 0.3486], ["In", 0.7568, 0.5021, 0.349], ["As", 0.125, 0.125, 0.306], ["As", 0.375, 0.375, 0.306], ["As", 0.125, 0.625, 0.306], ["As", 0.375, 0.875, 0.306], ["As", 0.625, 0.125, 0.306], ["As", 0.875, 0.375, 0.306], ["As", 0.625, 0.625, 0.306], ["As", 0.875, 0.875, 0.306], ["In", 0.0, 0.0, 0.2623], ["In", 0.25, 0.25, 0.2623], ["In", 0.0, 0.5, 0.2623], ["In", 0.25, 0.75, 0.2623], ["In", 0.5, 0.0, 0.2623], ["In", 0.75, 0.25, 0.2623], ["In", 0.5, 0.5, 0.2623], ["In", 0.75, 0.75, 0.2623], ["As", 0.125, 0.375, 0.2186], ["As", 0.375, 0.125, 0.2186], ["As", 0.125, 0.875, 0.2186], ["As", 0.375, 0.625, 0.2186], ["As", 0.625, 0.375, 0.2186], ["As", 0.875, 0.125, 0.2186], ["As", 0.625, 0.875, 0.2186], ["As", 0.875, 0.625, 0.2186], ["In", 0.0, 0.25, 0.1748], ["In", 0.25, 0.0, 0.1748], ["In", 0.0, 0.75, 0.1748], ["In", 0.25, 0.5, 0.1748], ["In", 0.5, 0.25, 0.1748], ["In", 0.75, 0.0, 0.1748], ["In", 0.5, 0.75, 0.1748], ["In", 0.75, 0.5, 0.1748], ["As", 0.125, 0.125, 0.1311], ["As", 0.375, 0.375, 0.1311], ["As", 0.125, 0.625, 0.1311], ["As", 0.375, 0.875, 0.1311], ["As", 0.625, 0.125, 0.1311], ["As", 0.875, 0.375, 0.1311], ["As", 0.625, 0.625, 0.1311], ["As", 0.875, 0.875, 0.1311], ["In", 0.9995, 0.9927, 0.0852], ["In", 0.2476, 0.255, 0.0894], ["In", 0.0033, 0.4983, 0.0875], ["In", 0.2487, 0.7502, 0.0848], ["In", 0.5004, 0.0016, 0.0894], ["In", 0.7431, 0.2564, 0.0886], ["In", 0.4972, 0.5068, 0.0856], ["In", 0.7556, 0.7469, 0.0862], ["As", 0.1435, 0.3896, 0.0438], ["As", 0.3633, 0.1189, 0.0492], ["As", 0.11, 0.8585, 0.0395], ["As", 0.3658, 0.6181, 0.0403], ["As", 0.6061, 0.3608, 0.0428], ["As", 0.8784, 0.1384, 0.0493], ["As", 0.6347, 0.8882, 0.0452], ["As", 0.8783, 0.6149, 0.0429], ["In", 0.0176, 0.2505, 0.008], ["In", 0.2245, 0.0098, 0.0026], ["In", 0.0258, 0.6884, 0.989], ["In", 0.216, 0.4736, 0.9748], ["In", 0.4532, 0.2435, 0.996], ["In", 0.7479, 0.0308, 0.0029], ["In", 0.4703, 0.7888, 0.0147], ["In", 0.7619, 0.4611, 0.0065], ["O", 0.6107, 0.9033, 0.717], ["O", 0.891, 0.188, 0.8639], ["O", 0.2571, 0.5504, 0.908], ["Ge", 0.7355, 0.0218, 0.4902], ["Ge", 0.4952, 0.0621, 0.5583], ["O", 0.517, 0.4446, 0.4824], ["O", 0.5748, 0.8516, 0.793], ["Ge", 0.2392, 0.6362, 0.6066], ["Ge", 0.2914, 0.0028, 0.7843], ["O", 0.521, 0.7087, 0.6863], ["O", 0.2626, 0.0479, 0.4847], ["Ge", 0.3425, 0.4971, 0.8697], ["Ge", 0.2444, 0.4845, 0.5161], ["Ge", 0.8707, 0.1614, 0.6587], ["O", 0.9794, 0.9459, 0.9176], ["O", 0.1329, 0.5033, 0.7978], ["Ge", 0.8931, 0.1174, 0.8217], ["O", 0.7964, 0.3816, 0.8334], ["O", 0.1604, 0.3347, 0.9471], ["O", 0.1071, 0.9656, 0.6475], ["O", 0.296, 0.816, 0.5022], ["O", 0.9878, 0.0704, 0.5335], ["Al", 0.8488, 0.7191, 0.6716], ["Ge", 0.2654, 0.5601, 0.7894], ["Ge", 0.1113, 0.1718, 0.7729], ["Ge", 0.8379, 0.3766, 0.7049], ["Ge", 0.9069, 0.9607, 0.5525], ["O", 0.0654, 0.7971, 0.7566], ["Ge", 0.6213, 0.9629, 0.9159], ["O", 0.3347, 0.4423, 0.7733], ["O", 0.2039, 0.077, 0.7546], ["Ge", 0.2087, 0.2023, 0.9438], ["O", 0.8048, 0.7744, 0.8575], ["Ge", 0.6445, 0.2086, 0.9325], ["O", 0.1813, 0.2735, 0.7978], ["O", 0.5409, 0.4997, 0.6527], ["O", 0.9536, 0.8151, 0.6716], ["Ge", 0.6689, 0.755, 0.8742], ["O", 0.3873, 0.4186, 0.9738], ["O", 0.4838, 0.9405, 0.5853], ["O", 0.8961, 0.9475, 0.995], ["Ge", 0.8984, 0.4034, 0.5034], ["Ge", 0.5445, 0.9505, 0.7593], ["Ge", 0.3137, 0.3249, 0.8011], ["O", 0.9511, 0.8343, 0.5338], ["Ge", 0.0292, 0.5968, 0.8072], ["O", 0.6765, 0.9083, 0.4691], ["O", 0.6165, 0.8917, 0.8731], ["Ge", 0.3511, 0.8911, 0.5923], ["Ge", 0.4755, 0.8018, 0.8285], ["Ge", 0.7555, 0.6179, 0.5], ["O", 0.7254, 0.5458, 0.8778], ["Ge", 0.486, 0.2017, 0.6748], ["O", 0.4767, 0.0076, 0.5116], ["O", 0.8271, 0.1923, 0.7853], ["O", 0.7749, 0.476, 0.5077], ["O", 0.3161, 0.758, 0.5773], ["O", 0.1511, 0.7408, 0.6322], ["O", 0.8885, 0.0292, 0.6755], ["O", 0.3601, 0.4291, 0.5387], ["O", 0.3487, 0.6165, 0.6387], ["Ge", 0.0665, 0.6197, 0.6577], ["O", 0.5814, 0.1283, 0.6477], ["Ge", 0.7995, 0.5325, 0.837], ["O", 0.7986, 0.1548, 0.6155], ["Ge", 0.2868, 0.2286, 0.6573], ["O", 0.3291, 0.8961, 0.6408], ["Ge", 0.6706, 0.4536, 0.6395], ["O", 0.7358, 0.2984, 0.913], ["O", 0.945, 0.6134, 0.7662], ["Ge", 0.1118, 0.8984, 0.9111], ["O", 0.209, 0.1602, 0.8957], ["Ge", 0.9659, 0.9375, 0.6481], ["Ge", 0.0999, 0.8297, 0.8027], ["O", 0.2079, 0.6511, 0.9745], ["O", 0.2134, 0.9416, 0.9445], ["O", 0.4031, 0.9712, 0.7558], ["O", 0.2317, 0.8834, 0.8014], ["O", 0.9008, 0.8762, 0.4493], ["O", 0.9932, 0.8898, 0.8289], ["O", 0.0794, 0.7178, 0.4661], ["Ge", 0.538, 0.2141, 0.7637], ["Ge", 0.3739, 0.9041, 0.9384], ["Ge", 0.639, 0.6082, 0.5773], ["O", 0.6172, 0.1335, 0.5668], ["Ge", 0.4891, 0.6308, 0.6449], ["O", 0.9381, 0.5575, 0.8433], ["Ge", 0.762, 0.316, 0.7881], ["O", 0.1971, 0.3074, 0.685], ["Ge", 0.9464, 0.1861, 0.5001], ["O", 0.1202, 0.7541, 0.9117], ["Al", 0.7047, 0.5772, 0.9256], ["O", 0.885, 0.3032, 0.4657], ["Ge", 0.0583, 0.2868, 0.6915], ["Ge", 0.3574, 0.9454, 0.4897], ["O", 0.3611, 0.897, 0.9897], ["O", 0.4561, 0.643, 0.5264], ["O", 0.0323, 0.2215, 0.7353], ["O", 0.5228, 0.9126, 0.9475], ["O", 0.8018, 0.2414, 0.6928], ["O", 0.8165, 0.5319, 0.9532], ["O", 0.7492, 0.9492, 0.9412], ["O", 0.4113, 0.8982, 0.447], ["O", 0.8545, 0.0966, 0.4747], ["Ge", 0.493, 0.4361, 0.9403], ["O", 0.6728, 0.7151, 0.9218], ["O", 0.1665, 0.9487, 0.869], ["Ge", 0.8531, 0.8692, 0.8236], ["O", 0.8076, 0.0032, 0.8273], ["O", 0.8975, 0.3547, 0.9827], ["Ge", 0.4789, 0.5014, 0.5254], ["O", 0.9096, 0.7498, 0.9519], ["O", 0.6133, 0.1003, 0.902], ["O", 0.0027, 0.2145, 0.6526], ["O", 0.2696, 0.6712, 0.7608], ["O", 0.3158, 0.0782, 0.8273], ["O", 0.0428, 0.5281, 0.9627], ["O", 0.5694, 0.6961, 0.8455], ["O", 0.5481, 0.2546, 0.7157], ["Ge", 0.6423, 0.7813, 0.6942], ["O", 0.9281, 0.2918, 0.5347], ["O", 0.1177, 0.624, 0.7028], ["O", 0.3339, 0.5937, 0.8334], ["O", 0.1715, 0.1632, 0.5396], ["O", 0.9988, 0.4985, 0.4961], ["O", 0.7713, 0.9902, 0.5377], ["O", 0.5246, 0.2915, 0.9407], ["Ge", 0.2706, 0.0474, 0.8732], ["O", 0.183, 0.3762, 0.494], ["O", 0.0269, 0.1007, 0.8047], ["O", 0.3983, 0.1611, 0.5705], ["O", 0.3624, 0.1285, 0.6842], ["O", 0.6545, 0.3286, 0.6168], ["O", 0.594, 0.0831, 0.769], ["O", 0.9262, 0.6103, 0.6546], ["O", 0.7652, 0.6954, 0.7179], ["O", 0.4104, 0.3008, 0.648], ["O", 0.2286, 0.5949, 0.5562], ["Ge", 0.6603, 0.1879, 0.6112], ["O", 0.2296, 0.8328, 0.705], ["O", 0.6206, 0.3064, 0.7893], ["O", 0.6488, 0.1552, 0.9791], ["O", 0.0696, 0.1582, 0.4719], ["O", 0.3237, 0.3655, 0.8502], ["O", 0.8672, 0.6901, 0.4807], ["O", 0.1382, 0.5409, 0.6239], ["O", 0.2146, 0.1769, 0.6187], ["O", 0.5484, 0.6898, 0.6038], ["O", 0.2598, 0.9798, 0.5681], ["Al", 0.322, 0.6926, 0.5292], ["O", 0.9146, 0.947, 0.6012], ["O", 0.3304, 0.1567, 0.9651], ["O", 0.7279, 0.7821, 0.6551], ["O", 0.1065, 0.7029, 0.8272], ["O", 0.4077, 0.2287, 0.7834], ["O", 0.8134, 0.4034, 0.7534], ["Al", 0.8412, 0.31, 0.8796], ["O", 0.4665, 0.4863, 0.8947], ["O", 0.5797, 0.4866, 0.5605], ["O", 0.1146, 0.1354, 0.9768], ["Ge", 0.2007, 0.862, 0.6592], ["O", 0.2698, 0.6032, 0.4881], ["Al", 0.1692, 0.7292, 0.731], ["O", 0.0781, 0.9372, 0.4824], ["Ge", 0.8843, 0.8878, 0.9504], ["Ge", 0.9352, 0.4485, 0.9456], ["Ge", 0.2391, 0.6861, 0.9266], ["O", 0.733, 0.5508, 0.6098], ["Ge", 0.9873, 0.8174, 0.4852], ["O", 0.6476, 0.1214, 0.467], ["Al", 0.1317, 0.0584, 0.5067], ["O", 0.7475, 0.4615, 0.6813], ["O", 0.6073, 0.5085, 0.9551], ["Ge", 0.8175, 0.6786, 0.7655], ["O", 0.6656, 0.6416, 0.4608], ["O", 0.3578, 0.7651, 0.9219], ["Ge", 0.2591, 0.127, 0.5746], ["O", 0.8179, 0.8157, 0.7789], ["O", 0.9385, 0.3938, 0.9008], ["O", 0.383, 0.9932, 0.8984], ["O", 0.7106, 0.6801, 0.5421], ["O", 0.9758, 0.4046, 0.6946], ["O", 0.7397, 0.5948, 0.7969]]}, "structure_after_r2scan": {"lattice_angstrom": [[12.219, 0.0, 0.0], [0.0, 12.219, 0.0], [0.0, 0.0, 34.941]], "sites_fractional": [["In", 0.9918, 0.9997, 0.4307], ["In", 0.1983, 0.2483, 0.4517], ["In", 0.9789, 0.572, 0.448], ["In", 0.2299, 0.7409, 0.4442], ["In", 0.5322, 0.0016, 0.4349], ["In", 0.7403, 0.2311, 0.4338], ["In", 0.5291, 0.5322, 0.4345], ["In", 0.7432, 0.7764, 0.4363], ["As", 0.1085, 0.3924, 0.3998], ["As", 0.3733, 0.1425, 0.4026], ["As", 0.1369, 0.8786, 0.3928], ["As", 0.3705, 0.6304, 0.397], ["As", 0.6287, 0.3777, 0.3941], ["As", 0.8763, 0.1301, 0.3872], ["As", 0.6261, 0.8765, 0.3835], ["As", 0.8678, 0.6387, 0.3892], ["In", 0.0102, 0.2629, 0.35], ["In", 0.2637, 0.0119, 0.3531], ["In", 0.0077, 0.7574, 0.3496], ["In", 0.248, 0.4951, 0.3531], ["In", 0.495, 0.2512, 0.3523], ["In", 0.7551, 0.0034, 0.346], ["In", 0.4908, 0.7451, 0.349], ["In", 0.7528, 0.4981, 0.3493], ["As", 0.125, 0.125, 0.306], ["As", 0.375, 0.375, 0.306], ["As", 0.125, 0.625, 0.306], ["As", 0.375, 0.875, 0.306], ["As", 0.625, 0.125, 0.306], ["As", 0.875, 0.375, 0.306], ["As", 0.625, 0.625, 0.306], ["As", 0.875, 0.875, 0.306], ["In", 0.0, 0.0, 0.2623], ["In", 0.25, 0.25, 0.2623], ["In", 0.0, 0.5, 0.2623], ["In", 0.25, 0.75, 0.2623], ["In", 0.5, 0.0, 0.2623], ["In", 0.75, 0.25, 0.2623], ["In", 0.5, 0.5, 0.2623], ["In", 0.75, 0.75, 0.2623], ["As", 0.125, 0.375, 0.2186], ["As", 0.375, 0.125, 0.2186], ["As", 0.125, 0.875, 0.2186], ["As", 0.375, 0.625, 0.2186], ["As", 0.625, 0.375, 0.2186], ["As", 0.875, 0.125, 0.2186], ["As", 0.625, 0.875, 0.2186], ["As", 0.875, 0.625, 0.2186], ["In", 0.0, 0.25, 0.1748], ["In", 0.25, 0.0, 0.1748], ["In", 0.0, 0.75, 0.1748], ["In", 0.25, 0.5, 0.1748], ["In", 0.5, 0.25, 0.1748], ["In", 0.75, 0.0, 0.1748], ["In", 0.5, 0.75, 0.1748], ["In", 0.75, 0.5, 0.1748], ["As", 0.125, 0.125, 0.1311], ["As", 0.375, 0.375, 0.1311], ["As", 0.125, 0.625, 0.1311], ["As", 0.375, 0.875, 0.1311], ["As", 0.625, 0.125, 0.1311], ["As", 0.875, 0.375, 0.1311], ["As", 0.625, 0.625, 0.1311], ["As", 0.875, 0.875, 0.1311], ["In", 0.0033, 0.9903, 0.0865], ["In", 0.2495, 0.2527, 0.0887], ["In", 0.0049, 0.4955, 0.0877], ["In", 0.2539, 0.7459, 0.0833], ["In", 0.5012, 0.9993, 0.0888], ["In", 0.7398, 0.2574, 0.0885], ["In", 0.4973, 0.5056, 0.0843], ["In", 0.7539, 0.7464, 0.0863], ["As", 0.1376, 0.3813, 0.0425], ["As", 0.3487, 0.1015, 0.0495], ["As", 0.096, 0.8415, 0.0413], ["As", 0.372, 0.6194, 0.0361], ["As", 0.5928, 0.3479, 0.0417], ["As", 0.8786, 0.1341, 0.0513], ["As", 0.6312, 0.883, 0.0447], ["As", 0.8699, 0.6033, 0.0437], ["In", 0.0126, 0.2386, 0.0057], ["In", 0.2028, 0.9889, 0.0016], ["In", 0.0071, 0.6625, 0.988], ["In", 0.1879, 0.4486, 0.9705], ["In", 0.415, 0.2265, 0.9948], ["In", 0.7516, 0.0228, 0.006], ["In", 0.4773, 0.7883, 0.0053], ["In", 0.7584, 0.4419, 0.0103], ["O", 0.5815, 0.8713, 0.7178], ["O", 0.8633, 0.1586, 0.8621], ["O", 0.2301, 0.5179, 0.9075], ["Ge", 0.7231, 0.0187, 0.4913], ["Ge", 0.4654, 0.0507, 0.5576], ["O", 0.4999, 0.4377, 0.4802], ["O", 0.5498, 0.821, 0.7948], ["Ge", 0.2092, 0.6248, 0.6023], ["Ge", 0.2628, 0.9603, 0.7852], ["O", 0.4901, 0.6836, 0.6844], ["O", 0.2428, 0.0427, 0.4815], ["Ge", 0.3052, 0.458, 0.8673], ["Ge", 0.2236, 0.4768, 0.5133], ["Ge", 0.8327, 0.1355, 0.6596], ["O", 0.9509, 0.9139, 0.9138], ["O", 0.0983, 0.4636, 0.7887], ["Ge", 0.8615, 0.0848, 0.8206], ["O", 0.7572, 0.3502, 0.8335], ["O", 0.1231, 0.3018, 0.949], ["O", 0.0766, 0.9467, 0.6528], ["O", 0.2821, 0.8112, 0.4995], ["O", 0.9763, 0.0639, 0.5361], ["Al", 0.8171, 0.6928, 0.6691], ["Ge", 0.2327, 0.5216, 0.786], ["Ge", 0.0786, 0.127, 0.7705], ["Ge", 0.7948, 0.3477, 0.7064], ["Ge", 0.8908, 0.9554, 0.5539], ["O", 0.0423, 0.7616, 0.7527], ["Ge", 0.6014, 0.9251, 0.918], ["O", 0.3045, 0.4029, 0.7721], ["O", 0.1727, 0.0301, 0.7551], ["Ge", 0.1769, 0.1709, 0.942], ["O", 0.7799, 0.7362, 0.8546], ["Ge", 0.6226, 0.1767, 0.934], ["O", 0.1431, 0.2351, 0.7936], ["O", 0.5091, 0.4789, 0.6487], ["O", 0.9211, 0.7899, 0.6706], ["Ge", 0.6473, 0.7193, 0.8745], ["O", 0.3562, 0.3867, 0.9695], ["O", 0.4453, 0.9241, 0.5806], ["O", 0.8881, 0.93, 0.9929], ["Ge", 0.8816, 0.3954, 0.5054], ["Ge", 0.5156, 0.9154, 0.7603], ["Ge", 0.2743, 0.2869, 0.7994], ["O", 0.9299, 0.8285, 0.5343], ["Ge", 0.995, 0.5554, 0.8002], ["O", 0.6626, 0.9053, 0.4706], ["O", 0.5988, 0.8594, 0.8739], ["Ge", 0.3109, 0.8825, 0.5892], ["Ge", 0.4528, 0.7811, 0.8331], ["Ge", 0.7376, 0.6096, 0.5006], ["O", 0.6993, 0.5284, 0.8763], ["Ge", 0.4477, 0.1831, 0.676], ["O", 0.4528, 0.0093, 0.5094], ["O", 0.7934, 0.1611, 0.7848], ["O", 0.7568, 0.4672, 0.5073], ["O", 0.2805, 0.7487, 0.5739], ["O", 0.1208, 0.7264, 0.6296], ["O", 0.8547, 0.0049, 0.6772], ["O", 0.3395, 0.4183, 0.535], ["O", 0.318, 0.6013, 0.6343], ["Ge", 0.0371, 0.6008, 0.6531], ["O", 0.5413, 0.1163, 0.6462], ["Ge", 0.7663, 0.5012, 0.8346], ["O", 0.7617, 0.1264, 0.6164], ["Ge", 0.2489, 0.2159, 0.6585], ["O", 0.2938, 0.8868, 0.6378], ["Ge", 0.642, 0.4363, 0.6378], ["O", 0.7036, 0.2666, 0.9097], ["O", 0.9083, 0.5784, 0.7602], ["Ge", 0.0834, 0.8661, 0.9083], ["O", 0.185, 0.1342, 0.8936], ["Ge", 0.9364, 0.9163, 0.6503], ["Ge", 0.0723, 0.7879, 0.7997], ["O", 0.1818, 0.628, 0.9724], ["O", 0.183, 0.9023, 0.9435], ["O", 0.3736, 0.9303, 0.7559], ["O", 0.2055, 0.839, 0.8019], ["O", 0.8876, 0.8683, 0.4491], ["O", 0.9684, 0.8481, 0.827], ["O", 0.0632, 0.7119, 0.468], ["Ge", 0.4999, 0.1785, 0.765], ["Ge", 0.3412, 0.8721, 0.9376], ["Ge", 0.6151, 0.5971, 0.5769], ["O", 0.5881, 0.1188, 0.5663], ["Ge", 0.4578, 0.611, 0.6421], ["O", 0.9072, 0.5137, 0.8367], ["Ge", 0.7206, 0.2802, 0.7896], ["O", 0.1556, 0.2903, 0.686], ["Ge", 0.9326, 0.1783, 0.5016], ["O", 0.095, 0.7218, 0.9053], ["Al", 0.6771, 0.5475, 0.9255], ["O", 0.8709, 0.2955, 0.4675], ["Ge", 0.0187, 0.2589, 0.6929], ["Ge", 0.34, 0.9412, 0.4861], ["O", 0.3398, 0.8832, 0.9885], ["O", 0.434, 0.6334, 0.5251], ["O", 0.001, 0.1703, 0.7316], ["O", 0.498, 0.8639, 0.9464], ["O", 0.7582, 0.2144, 0.6925], ["O", 0.7877, 0.5015, 0.9531], ["O", 0.7277, 0.9181, 0.9429], ["O", 0.3993, 0.8975, 0.444], ["O", 0.846, 0.0848, 0.4758], ["Ge", 0.4642, 0.4011, 0.936], ["O", 0.6537, 0.6876, 0.9229], ["O", 0.1378, 0.9244, 0.8675], ["Ge", 0.8275, 0.8343, 0.8221], ["O", 0.7809, 0.9677, 0.8268], ["O", 0.8819, 0.3338, 0.9829], ["Ge", 0.4586, 0.4921, 0.5233], ["O", 0.8888, 0.7247, 0.9526], ["O", 0.5813, 0.0632, 0.9071], ["O", 0.9606, 0.1972, 0.6522], ["O", 0.2444, 0.6306, 0.7566], ["O", 0.2919, 0.0395, 0.8267], ["O", 0.018, 0.505, 0.9578], ["O", 0.5385, 0.6672, 0.8483], ["O", 0.5128, 0.2249, 0.7177], ["Ge", 0.6127, 0.7529, 0.6931], ["O", 0.9111, 0.283, 0.5365], ["O", 0.0922, 0.5952, 0.6974], ["O", 0.2931, 0.5551, 0.8314], ["O", 0.1592, 0.1648, 0.5361], ["O", 0.9817, 0.492, 0.4992], ["O", 0.7569, 0.9908, 0.5393], ["O", 0.5004, 0.2581, 0.9416], ["Ge", 0.2452, 0.0173, 0.8731], ["O", 0.1603, 0.3709, 0.4904], ["O", 0.992, 0.0605, 0.8024], ["O", 0.3715, 0.1475, 0.5741], ["O", 0.3226, 0.11, 0.6832], ["O", 0.6332, 0.313, 0.6135], ["O", 0.5603, 0.0497, 0.7687], ["O", 0.8972, 0.5873, 0.6507], ["O", 0.7311, 0.6662, 0.7155], ["O", 0.3733, 0.2889, 0.6518], ["O", 0.205, 0.5835, 0.5519], ["Ge", 0.6276, 0.1716, 0.6112], ["O", 0.2115, 0.7987, 0.7027], ["O", 0.58, 0.2664, 0.793], ["O", 0.6492, 0.1375, 0.9805], ["O", 0.0527, 0.1488, 0.4724], ["O", 0.2745, 0.3279, 0.8485], ["O", 0.85, 0.6821, 0.4818], ["O", 0.1077, 0.5278, 0.6173], ["O", 0.1791, 0.1712, 0.618], ["O", 0.5193, 0.6752, 0.6023], ["O", 0.22, 0.9757, 0.5661], ["Al", 0.3006, 0.6847, 0.526], ["O", 0.8962, 0.9346, 0.6024], ["O", 0.2983, 0.13, 0.9641], ["O", 0.697, 0.7588, 0.6536], ["O", 0.0753, 0.6572, 0.8213], ["O", 0.3674, 0.1891, 0.7823], ["O", 0.7592, 0.3713, 0.754], ["Al", 0.8117, 0.2795, 0.8783], ["O", 0.4324, 0.4364, 0.889], ["O", 0.5588, 0.476, 0.5584], ["O", 0.0858, 0.1033, 0.975], ["Ge", 0.1727, 0.842, 0.6593], ["O", 0.2519, 0.5955, 0.4846], ["Al", 0.1471, 0.6942, 0.7275], ["O", 0.0627, 0.9295, 0.4839], ["Ge", 0.8635, 0.8628, 0.9504], ["Ge", 0.9089, 0.4232, 0.9435], ["Ge", 0.2108, 0.6572, 0.9239], ["O", 0.7055, 0.5383, 0.6104], ["Ge", 0.9715, 0.8125, 0.4863], ["O", 0.6384, 0.1194, 0.4672], ["Al", 0.1165, 0.0494, 0.5078], ["O", 0.7162, 0.4391, 0.6804], ["O", 0.5706, 0.4824, 0.9498], ["Ge", 0.783, 0.6473, 0.7632], ["O", 0.6501, 0.636, 0.4608], ["O", 0.3307, 0.7342, 0.9202], ["Ge", 0.2303, 0.1232, 0.5749], ["O", 0.7927, 0.7836, 0.7767], ["O", 0.9062, 0.3667, 0.899], ["O", 0.3565, 0.9649, 0.8994], ["O", 0.69, 0.6697, 0.5428], ["O", 0.9355, 0.3734, 0.7016], ["O", 0.705, 0.5656, 0.7951]]}, "definitions": "The barrier for holes is the channel's valence edge less the insulator's, and that for electrons is the insulator's conduction edge less the channel's. By our own rule, the glass's valence edge passes over one filled level for every 20 anions, which in oxides usually puts it 0.2 to 0.7 eV under the highest, and with nitrogen can put it further. Its conduction edge passes over up to as many empty levels that are spread over fewer than ten atoms.", "run_times": ["r²SCAN and HSE06 on the channel's crystal in our DFT code (8 atoms): 52 s on 16 vCPUs (AMD EPYC).", "melt, quench and vibrations of the glass with PET-MAD, 6 runs (115 atoms): 907 to 3,920 s each on 4 vCPUs (AMD EPYC, Intel Xeon).", "r²SCAN relaxation of the glass in our DFT code, 6 runs (115 atoms): 128 to 476 s each on 16 vCPUs (AMD EPYC, Intel Xeon).", "levels of the glass in our DFT code, once with HSE06 and twice with dielectric-dependent PBE0, 6 runs (115 atoms): 392 to 1,211 s each on 16 vCPUs (AMD EPYC).", "melt and quench of the insulator on the channel with PET-MAD, 10 runs (271 atoms): 634 to 6,049 s each on 16 vCPUs (AMD EPYC, Intel Xeon).", "r²SCAN relaxation of the stack in our DFT code, 10 runs (271 atoms): 343 to 614 s each on 16 vCPUs (AMD EPYC, Intel Xeon)."]}